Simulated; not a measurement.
{"formula": "Na2LiNpI6", "space_group": "R3", "property": "band gap", "method": {"name": "HSE06, without phonons or spin–orbit coupling", "program": "dft", "known_error": "We have no test on such magnets, and in our tests on four magnetic dioxides of actinides HSE06 missed the measured gap by 0.3 eV on average."}, "notes": ["The least direct gap is taken within one spin.", "Spin–orbit coupling, which is left out, splits a partly filled f shell, and may change this gap markedly.", "Coordinates of k are in the reciprocal axes of the conventional cell.", "The remaining notes are on the crystal's structure and ground state.", "A partly filled 5f shell has several states in r²SCAN, and a calculation can end in one that is up to 0.1 eV per atom above the lowest, with another gap and another ranking of the magnetic orders.", "The ground state's moments on neptunium are the spins alone, without the orbital moments that spin–orbit coupling brings. The real moments on neptunium, and their order, may be quite different, or they may vanish.", "r²SCAN puts the filled 5f levels of neptunium too high and the empty ones too low, so the real gap may be much wider than r²SCAN's, as it was by 1.5 to 2 eV in our tests of three dioxides.", "r²SCAN+rVV10 can choose the wrong magnetic order, or give one to a crystal that really has none."], "caution": "The crystal's structure or ground state is in some doubt; see the notes after the results.", "structure": {"cell": {"a": 7.741, "c": 21.422}, "sites": [["Na", "3a", 0, 0, 0], ["Na", "3a", 0, 0, 0.497], ["Li", "3a", 0, 0, 0.1896], ["Np", "3a", 0, 0, 0.6838], ["I", "9b", 0.0221, 0.6844, 0.261], ["I", "9b", 0.0314, 0.345, 0.7657]], "relaxed_in": "r²SCAN+rVV10", "starting_structure": "a calculated one from the Alexandria database"}, "values": {"band_gap_eV": 3.47, "gap_type": "indirect", "valence_top_at": "Γ", "conduction_bottom_at": "zone-boundary point k = (0.5, 0, 0.5)", "least_direct_gap_eV": 3.52, "least_direct_gap_at": "Γ", "band_gap_with_spin_orbit_eV": null}, "ground_state": {"method": "r²SCAN+rVV10", "program": "dft", "energy_above_hull_meV_per_atom": 37, "band_gap_eV": 1.82, "band_gap_with_spin_orbit_eV": 1.76, "magnetic_order": "ferromagnetic", "kind_of_order_is_decided_in_this_method": false}, "notes_on_the_results": {"notes": ["Both edges belong to the majority spin.", "HSE06 with spin–orbit coupling isn't set up here for magnets. The change that the coupling makes in r²SCAN+rVV10 would leave a gap of 3.41 eV, but what it does to this partly filled shell there needn't hold in HSE06.", "The remaining notes are on the crystal's structure and ground state.", "The magnetic order is undecided, since the lowest states are too close to rank with confidence. The spins lie 7.7 Å or more apart and hardly couple, so they would be paramagnetic at all but the lowest temperatures."]}, "run_times": {"this_property": ["HSE06 single point with band energies, 2 runs (10 atoms, 25 k-points, bands at 3 k-points, spin-polarised): 7.4 to 7.8 min each on 16 vCPUs (Intel Xeon).", "PBEsol+U single point, 2 runs (10 atoms, 2×2×2 k-mesh, spin-polarised): 15 to 40 s each on 4 vCPUs (Intel Xeon).", "PBEsol+U search for the lowest filling of the orbitals (10 atoms, 2×2×2 k-mesh, spin-polarised, light settings): 62 s on 4 vCPUs (Intel Xeon).", "Together these used 4.2 vCPU-hours."]}}